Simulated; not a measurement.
{"formula": "K2RaBr6", "space_group": "P-1", "property": "refractive index and optical absorption", "method": {"name": "r²SCAN+rVV10 by independent particles, moved to HSE06's gap, without excitons, local fields, phonons or spin–orbit coupling", "program": "dft", "known_error": "In our tests on 54 crystals with direct gaps over 1.2 eV, it missed the refractive index measured below the gap by 3% on average, while Abbe numbers were about a quarter too high, and absorption near the edge was often only half the measured."}, "notes": ["Local fields, which are strong in a molecule or a molecular ion, would lower the index most along its bonds, and can halve the birefringence.", "The onsets share the error of HSE06's gap. In our tests on 150 semiconductors to which it gave 1 to 4 eV, HSE06 missed the measured gap by 0.3 eV on average, and was up to about 1 eV too narrow in ionic ones.", "Coordinates of k are in the reciprocal axes of the conventional cell.", "The remaining notes are on the crystal's structure and ground state.", "Nearly all the compounds of Ra from which the hull is built are copies of like elements' compounds, so a missing competing phase is likelier than usual.", "The gap of a halide in r²SCAN+rVV10 is typically 25 to 35% too narrow, by our tests."], "structure": {"cell": {"a": 4.745, "b": 8.093, "c": 8.912, "alpha": 69.95, "beta": 82.84, "gamma": 75.86}, "sites": [["K", "2i", 0.2306, 0.6101, 0.7108], ["Ra", "1a", 0, 0, 0], ["Br", "2i", 0.1642, 0.66, 0.3269], ["Br", "2i", 0.304, 0.1009, 0.5504], ["Br", "2i", 0.358, 0.2631, 0.0716]], "relaxed_in": "r²SCAN+rVV10", "starting_structure": "a guess, made by putting other elements into another crystal's structure, with its cell estimated from like compounds, by learned potentials and a fit to DFT's volumes"}, "values": {"refractive_index_at_long_wavelengths": 1.97, "electronic_permittivity": 4.02, "refractive_index_at_589_nm": 2.13, "refractive_index_at_589_nm_by_polarisation": {"at 35° from a": 1.73, "at 54° from c": 1.75, "at 53° from b": 2.92}, "birefringence_at_long_wavelengths": 0.785, "birefringence_at_589_nm": 1.189, "abbe_number": 5.9, "onset_of_direct_absorption_at_1_per_μm_eV": 3.05, "onset_above_band_gap_eV": 0.0, "onset_of_direct_absorption_at_10_per_μm_eV": 3.07, "direct_absorption_at_589_nm_per_μm": 0, "efficiency_of_an_ideal_solar_cell_0.5_μm_thick_by_direct_absorption_percent": 4.0}, "ground_state": {"method": "r²SCAN+rVV10", "program": "dft", "energy_above_hull_meV_per_atom": 48, "magnetic_order": "none"}, "notes_on_the_results": {"notes": ["Every transition is moved up by 0.64 eV, which makes the least direct gap 3.05 eV, as in HSE06. That is also its band gap.", "The transition across r²SCAN+rVV10's least direct gap, at a point near k = (0, 0.4, 0.25), is allowed: its Kane energy 2|p|²/m is 1.81 eV, as a mean over polarisations.", "Some polarisation reaches 1 per μm at 3.05 eV, and each has done so by 3.81 eV. But they don't all reach it at once until 6.02 eV.", "Up to 10 eV, the mean ε₂, smoothed by 0.1 eV, has peaks of 13 at 3.4 eV and 4.4 at 9.1 eV.", "The mean indices, the absorption, its onsets and the efficiency are from n and k averaged over the three principal polarisations, whose permittivities are the eigenvalues of the complex tensor. The electronic permittivity is the mean of those eigenvalues in the static limit, and so needn't be the mean index squared.", "Sunlight (AM1.5G) offers 1.6 mA/cm² above the band gap of 3.05 eV, of which a film 500 nm thick on a mirror, with no reflection at its front, absorbs 1.6. With only the radiative loss of a perfect absorber with that gap, a film's efficiency would be 4.0%."]}, "run_times": {"this_property": ["HSE06 single point with band energies (9 atoms, 40 k-points, bands at 7 k-points): 22 s on 16 vCPUs (Intel Xeon).", "r²SCAN+rVV10 single point with independent-particle optics (9 atoms, 72 k-points, 59 empty bands, k·p interpolation between the k-points): 18 min on 4 vCPUs (Intel Xeon).", "r²SCAN+rVV10 single point with independent-particle optics (9 atoms, 72 k-points, 1 k-point for the optics, 24 empty bands): 13 s on 16 vCPUs (Intel Xeon).", "Together these used 81 vCPU-minutes."]}}